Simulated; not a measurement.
{"formula": "CuZn2SeO6", "space_group": "C2/c", "property": "orbital make-up of the electronic states", "method": {"name": "r²SCAN+U (U = 3 eV on Cu), with Löwdin's projections of the states", "program": "our DFT code", "known_error": "In our tests on eleven compounds of Cr to Ni, VASP's U, which acts on other orbitals than our DFT code's, gave the d states 1 to 9 points more of the valence edge, in one made the lowest empty state another band's, and moved the d states' centre up by up to 0.4 eV and the anion's p down by up to 0.6 in the five where those were compared, while another choice of orbitals often changes a share by 10 to 60% of itself."}, "notes": ["Our DFT code projects the states on free atoms' orbitals, made orthogonal by Löwdin's method, and our own script averages over energy, so counts and shares are approximate.", "A shell's centre is the mean energy of the middle 80% of its filled states, over all its element's atoms, and its marks are the means around their 10% and 90% points. Its count includes its share of the bonds, so a formally empty shell has one too.", "What a shell has below the lowest energy that is counted, as in the 2s bands of N, O and F, is left out, so its count can be short.", "In our tests against measurement (in arXiv:1505.05245 and arXiv:2007.11150), r²SCAN put the d states of Zn and Cd 1.6 to 3.2 eV too high.", "Energies are from the valence-band top, and states are counted down to −12 eV, or −17 for Zn 3d. A shell may have gaps between its marks, so its centre is a mean and needn't be a level. Weight in a distant band can pull a mark far out, and the centre too.", "The U lowers the filled states of the shell that it acts on and raises the empty ones, so these figures depend on its size.", "The shares of the highest filled and the lowest empty state are means over any states that are degenerate with them. Those within 0.3 eV can differ, since a flatter band nearby can outweigh that state.", "These states are calculated without spin–orbit coupling, which would split Se 4p.", "The remaining notes are on the crystal's structure and ground state.", "In our tests on ten oxides and oxychlorides of divalent Cu, the gap in r²SCAN with a U missed measured ones by 0.4 eV on average, and was from 1.0 too narrow to 0.4 too wide.", "r²SCAN+U can choose the wrong magnetic order, or give one to a crystal that really has none."], "caution": "Some of these results are doubtful; see the notes after them.", "structure": {"cell": {"a": 9.333, "b": 8.597, "c": 5.308, "beta": 93.76}, "sites": [["Cu", "4e", 0, 0.0823, 0.25], ["Zn", "8f", 0.1782, 0.3983, 0.2871], ["Se", "4e", 0, 0.7434, 0.25], ["O", "8f", 0.0941, 0.2448, 0.0583], ["O", "8f", 0.1142, 0.0982, 0.6444], ["O", "8f", 0.1233, 0.3969, 0.6426]], "relaxed_in": "r²SCAN+U (U = 3 eV on Cu)", "starting_structure": "a calculated one from the Alexandria database"}, "values": {"filled_shells": {"Cu 3d": {"electrons_per_atom": 9.2, "centre_eV": -3.27, "lower_mark_eV": -5.4, "upper_mark_eV": -1.0}, "Zn 3d": {"electrons_per_atom": 9.9, "centre_eV": -4.93, "lower_mark_eV": -6.1, "upper_mark_eV": -2.8}, "Se 4p": {"electrons_per_atom": 1.4, "centre_eV": -7.15, "lower_mark_eV": -7.8, "upper_mark_eV": -3.9}, "O 2p": {"electrons_per_atom": 5.0, "centre_eV": -3.31, "lower_mark_eV": -7.1, "upper_mark_eV": -0.8}}, "shares_within_0.3_eV_of_the_valence_band_top_percent": {"O 2p": 70, "Cu 3d": 25, "Zn 3d": 3, "the rest": 3}, "shares_within_0.3_eV_of_the_conduction_band_bottom_percent": {"O 2p": 30, "Cu 3d": 2, "Zn 3d": 1, "the rest": 67}, "shares_of_the_highest_filled_state_percent": {"O 2p": 65, "Cu 3d": 30, "Zn 3d": 3, "the rest": 2}, "shares_of_the_lowest_empty_state_percent": {"O 2p": 25, "Cu 3d": 1, "the rest": 74}}, "ground_state": {"method": "r²SCAN+U", "program": "our DFT code", "energy_above_hull_meV_per_atom": 63, "magnetic_order": "antiferromagnetic"}, "notes_on_the_results": {"notes": ["The rest of the states lies in shells that aren't named, such as most elements' outer s, or in no orbital, as between the atoms. At the conduction-band bottom it is so large that the named shells are a poor description. Most metals' empty p shells aren't projected on, so their neighbours' counts and shares take in part of that weight.", "The remaining notes are on the crystal's structure and ground state.", "The electrons with a U may settle in several states, and this is the lowest that a search found in this cell."]}, "run_times": {"this_property": ["Our DFT code, r²SCAN+U single point with density of states (40 atoms, 60 k-points, 495-point k-mesh for the density of states, spin-polarised): 4.4 min on 16 vCPUs (AMD EPYC)."]}}